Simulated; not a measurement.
{"title": "NH₃(g) → NH₂* + H*, at the two atoms of one dimer (bare Si and bare Si) on otherwise H-covered Si(001)-2×1", "sort": "dissociative adsorption", "process": "epitaxy on Si from the vapour, or its doping, pretreatment or contamination", "equation": "NH₃(g) → NH₂* + H*", "surface": "H-covered Si(001)-2×1: rows of dimers, eight to a cell. Each dangling bond bears H, except at the reacting site. The site is the two atoms of one dimer (Si and Si), which are bare. What it costs to uncover a site isn't counted. In the equation, * marks a group on the surface.", "molecules": ["ammonia"], "series": [{"series": "dissociative adsorption, as the reaction changes (crystal: Si; face: (001)-2×1; cover of the other sites: H; at the two atoms of one dimer (bare Si and bare Si))", "what_changes": "the reaction", "here": "NH₃(g) → NH₂* + H*"}, {"series": "dissociative adsorption, as the cover of the other sites changes (reaction: NH₃(g) → NH₂* + H*; crystal: Si; face: (001)-2×1; at the two atoms of one dimer (bare Si and bare Si))", "what_changes": "the cover of the other sites", "here": "H"}, {"series": "dissociative adsorption, as the crystal changes (reaction: NH₃(g) → NH₂* + H*; face: (001)-2×1; cover of the other sites: H; site: the two atoms of one dimer)", "what_changes": "the crystal", "here": "Si, at the two atoms of one dimer (bare Si and bare Si)"}, {"series": "dissociative adsorption, as the face changes (reaction: NH₃(g) → NH₂* + H*; crystal: Si; cover of the other sites: H)", "what_changes": "the face", "here": "(001)-2×1, at the two atoms of one dimer (bare Si and bare Si)"}, {"series": "dissociative adsorption, as the site changes (reaction: NH₃(g) → NH₂* + H*; crystal: Si; face: (001)-2×1; cover of the other sites: H)", "what_changes": "the site", "here": "at the two atoms of one dimer (bare Si and bare Si)"}, {"series": "dissociative adsorption, as the site's atoms change (reaction: NH₃(g) → NH₂* + H*; crystal: Si; face: (001)-2×1; cover of the other sites: H; site: the two atoms of one dimer)", "what_changes": "the site's atoms", "here": "at the two atoms of one dimer (bare Si and bare Si)"}], "method": {"slab": "The slab has 7 atomic layers, and was built at the bulk's r²SCAN+rVV10 lattice constants. Its lowest two layers are held, as is the underside's ending of H. The top's reconstruction and cover were chosen, and weren't tested against others. For this record DFT relaxed all but the 64 held atoms of the slab's 158 (Si₁₁₂H₄₆), in a periodic cell of 15.37 by 15.37 Å at 90° (2.36 nm²) that is 25 Å high.", "dft": "Plane-wave PAW DFT in our DFT code, with a cutoff of 510 eV (around which the plane waves fade out), the single k-point (0.25, 0.25), Gaussian smearing of 0.02 eV and a dipole correction. Each gas is one molecule in a box, at the same cutoff. Structures were converged on r²SCAN+rVV10's own forces, to 0.03 eV/Å unless a doubt says otherwise, by our optimiser, in which a learned potential only chooses the next point. Each energy is then a single point with a search for lower electronic states, magnetic ones included. The values in HSE06-D3(BJ), rev-vdW-DF2 and RPBE are such single points on r²SCAN+rVV10's structures, and not those methods' own minima or saddles. RPBE has no dispersion term, so can put a state that dispersion binds, as it does a large adsorbed molecule, far too high.", "search": "Paths were searched with the potential PET-MAD (PET-MAD-S 1.6, learned from r²SCAN without spin), with D3(BJ) added. From 2 choices of reacting atoms it relaxed 100 poses with the bonds half made, tried to climb from 6 of them to saddles, and drove the bonds from 10 other starts, and found 15 paths, repeats included. One of the lowest paths was then tried in DFT. Each saddle has a negative curvature in DFT, and was followed down on both sides. A lower path, or another reaction altogether, may exist. Any barrier between the gas and the path's start wasn't searched for in DFT.", "clusters": "A value “on a cluster” is the slab's in HSE06-D3(BJ), plus the named method's less HSE06-D3(BJ)'s on H15NSi9, which is cut from each structure around the reacting atoms, with H on its 12 cut bonds. A gas is its own cluster. Those runs are our DFT code's, all-electron and scalar-relativistic, with the functionals in x2c-TZVPPall with added diffuse functions, and with no counterpoise correction. CCSD(T) is on restricted Hartree–Fock orbitals, with a frozen core and frozen natural orbitals, in x2c-TZVPPall, and MP2 adds the step to x2c-QZVPPall with diffuse functions, without extrapolating. Whatever the cluster leaves out, such as most of a molecule's binding by dispersion, stays the hybrid's. As a test of the cut, the change from r²SCAN+rVV10 to HSE06-D3(BJ) in the barrier differs by 0.02 eV between cluster and slab, or 3% of that value.", "zero_point_terms": "They are harmonic, from the vibrations of 10 atoms at and around the reacting bonds, with all the others held. Each is for r²SCAN+rVV10's own states, and needn't suit a method whose value is between others.", "warnings": "The optimiser's points go through the program's interface for dynamics, which can warn of a trajectory's energy whenever the search jumps to an unrelated structure. A real change of electronic state at a given structure shows against its single point, and is then listed as a doubt."}, "known_errors": ["This sort of step missed our check against measurements. Against 3 measured activation energies of hydrides' and HCl's sticking on Si(001) and Ge(001), with zero-point terms added and the lowest of our mechanisms for each, r²SCAN+rVV10 was off by 0.33 eV on average (98% of their mean size), and too low in each. On the same structures the error was 0.26 eV (77%) in HSE06-D3(BJ), 0.21 eV (62%) in rev-vdW-DF2, 0.19 eV (57%) in RPBE. An apparent activation energy of sticking is only a rough measure of the saddle's energy from the gas.", "In 94 random steps of this kind, a second search with two to four times the tries found a path more than 0.1 eV lower, or one with no barrier, in 6, where barriers averaged 1.0 eV. Six slower ones hadn't ended, and neither search can find a mechanism that wasn't among its routes.", "On our structures, mostly of non-metals, VASP's single points repeated 133 of r²SCAN+rVV10's barriers to 0.008 eV on average (1% of their mean size), and 159 reaction energies to 0.012 eV (1%). A finer k-mesh moved such values by under 0.01 eV on average (under 1%), and by 0.17 eV at most.", "Energies are electronic ones, extrapolated to no smearing, with no zero-point, thermal or entropy terms and no spin–orbit coupling. They hold for this slab and coverage, and the slab's size wasn't varied for this case."], "reacting_bonds": {"site_and_mechanism": "NH₂ goes to a surface Si atom and H to the other", "bonds_to_form": ["N159–Si11", "H160–Si12"], "bonds_to_break": ["N159–H160"]}, "outcome": "One saddle was found on the path.", "values": [{"quantity": "barrier", "definition": "The energy of the saddle less that of the adsorbed complex. The path itself starts 0.03 eV above the latter, and no barrier between those two was calculated.", "eV": {"r²SCAN+rVV10": 0.79, "CCSD(T) on a cluster": 0.99, "HSE06-D3(BJ)": 0.9, "rev-vdW-DF2": 0.77, "RPBE": 0.79, "ωB97M-V on a cluster": 1.03}, "agreement": "The slab's 3 methods with dispersion span 0.13 eV, or 16% of r²SCAN+rVV10's value.", "zero_point_term_to_add_eV": {"r²SCAN+rVV10": -0.21}}, {"quantity": "saddle's energy from the gas", "definition": "The energy of the saddle less that of the reactants apart. It's negative where the saddle lies below the gas's level.", "eV": {"r²SCAN+rVV10": -0.62, "CCSD(T) on a cluster": -0.36, "HSE06-D3(BJ)": -0.53, "rev-vdW-DF2": -0.51, "RPBE": -0.13, "ωB97M-V on a cluster": -0.43}, "agreement": "The slab's 3 methods with dispersion agree on the sign, and span 0.11 eV, or 18% of r²SCAN+rVV10's value. RPBE, without dispersion, has the same sign as r²SCAN+rVV10.", "zero_point_term_to_add_eV": {"r²SCAN+rVV10": -0.06}}, {"quantity": "reverse barrier", "definition": "The energy of the saddle less that of the path's end.", "eV": {"r²SCAN+rVV10": 1.83, "CCSD(T) on a cluster": 2.02, "HSE06-D3(BJ)": 1.83, "rev-vdW-DF2": 1.69, "RPBE": 1.72, "ωB97M-V on a cluster": 2.07}, "agreement": "The slab's 3 methods with dispersion span 0.14 eV, or 8% of r²SCAN+rVV10's value.", "zero_point_term_to_add_eV": {"r²SCAN+rVV10": -0.05}}, {"quantity": "adsorption energy", "definition": "The energy of the adsorbed complex less that of the reactants apart. It's negative where the gas binds. In that state Si11–N159 formed already, though none of the step's bonds has parted. Only places near the reacting sites were searched.", "eV": {"r²SCAN+rVV10": -1.41, "CCSD(T) on a cluster": -1.35, "HSE06-D3(BJ)": -1.43, "rev-vdW-DF2": -1.28, "RPBE": -0.92, "ωB97M-V on a cluster": -1.47}, "agreement": "The slab's 3 methods with dispersion agree on the sign, and span 0.15 eV, or 11% of r²SCAN+rVV10's value. RPBE, without dispersion, has the same sign as r²SCAN+rVV10.", "zero_point_term_to_add_eV": {"r²SCAN+rVV10": 0.15}}, {"quantity": "reaction energy", "definition": "The energy of the path's end less that of the reactants apart. It's negative where the step releases energy. The product is the minimum in which this path ends, and may not be the lowest.", "eV": {"r²SCAN+rVV10": -2.45, "CCSD(T) on a cluster": -2.39, "HSE06-D3(BJ)": -2.36, "rev-vdW-DF2": -2.2, "RPBE": -1.85, "ωB97M-V on a cluster": -2.5}, "agreement": "The slab's 3 methods with dispersion agree on the sign, and span 0.25 eV, or 10% of r²SCAN+rVV10's value. RPBE, without dispersion, has the same sign as r²SCAN+rVV10.", "zero_point_term_to_add_eV": {"r²SCAN+rVV10": -0.01}}], "rate_constants": {"about": "log₁₀ of rates in s⁻¹ over one saddle at one site, by harmonic transition-state theory. Each takes its method's energies, and r²SCAN+rVV10's quantum vibrations of the atoms that the zero-point terms cover, with those under 50 cm⁻¹ raised to that. The spread is that of the methods with dispersion. It isn't the whole error, since tunnelling, other paths, anharmonic motion and the other atoms' entropy are left out. None is given where a barrier is too low for the theory, or from a molecule that the method binds by under 3kT. They haven't been checked against measurements, and aren't rates of growth or etching.", "tables": [{"of": "From the gas over the saddle. It's for a free site and an ideal gas at 1 Torr, and holds while adsorbed molecules mostly desorb again. None is given where they would mostly fill the site.", "rates": [{"celsius": 600, "log10_per_second": {"r²SCAN+rVV10": null, "CCSD(T) on a cluster": 4.6, "HSE06-D3(BJ)": null, "rev-vdW-DF2": null, "RPBE": 3.3, "ωB97M-V on a cluster": null}}, {"celsius": 800, "log10_per_second": {"r²SCAN+rVV10": null, "CCSD(T) on a cluster": 4.3, "HSE06-D3(BJ)": null, "rev-vdW-DF2": null, "RPBE": 3.2, "ωB97M-V on a cluster": 4.6}}, {"celsius": 1000, "log10_per_second": {"r²SCAN+rVV10": null, "CCSD(T) on a cluster": 4.1, "HSE06-D3(BJ)": 4.7, "rev-vdW-DF2": 4.6, "RPBE": 3.1, "ωB97M-V on a cluster": 4.3}}]}, {"of": "From the adsorbed complex over the saddle. The molecule can desorb instead, so this doesn't rank gases by how readily they react.", "rates": [{"celsius": 400, "log10_per_second": {"r²SCAN+rVV10": 8.1, "CCSD(T) on a cluster": 6.7, "HSE06-D3(BJ)": 7.4, "rev-vdW-DF2": 8.3, "RPBE": 8.1, "ωB97M-V on a cluster": 6.3}, "spread_in_decades": 2.0}, {"celsius": 600, "log10_per_second": {"r²SCAN+rVV10": 9.2, "CCSD(T) on a cluster": 8.1, "HSE06-D3(BJ)": 8.6, "rev-vdW-DF2": 9.3, "RPBE": 9.2, "ωB97M-V on a cluster": 7.8}, "spread_in_decades": 1.5}, {"celsius": 800, "log10_per_second": {"r²SCAN+rVV10": 9.9, "CCSD(T) on a cluster": 9.0, "HSE06-D3(BJ)": 9.4, "rev-vdW-DF2": 10.0, "RPBE": 9.9, "ωB97M-V on a cluster": 8.8}, "spread_in_decades": 1.2}, {"celsius": 1000, "log10_per_second": {"r²SCAN+rVV10": 10.4, "CCSD(T) on a cluster": 9.6, "HSE06-D3(BJ)": 10.0, "rev-vdW-DF2": 10.5, "RPBE": 10.4, "ωB97M-V on a cluster": 9.4}, "spread_in_decades": 1.1}]}, {"of": "Backwards from the path's end over the saddle.", "rates": [{"celsius": 400, "log10_per_second": {"r²SCAN+rVV10": -0.7, "CCSD(T) on a cluster": -2.1, "HSE06-D3(BJ)": -0.7, "rev-vdW-DF2": 0.3, "RPBE": 0.1, "ωB97M-V on a cluster": -2.5}, "spread_in_decades": 2.8}, {"celsius": 600, "log10_per_second": {"r²SCAN+rVV10": 2.4, "CCSD(T) on a cluster": 1.3, "HSE06-D3(BJ)": 2.4, "rev-vdW-DF2": 3.2, "RPBE": 3.0, "ωB97M-V on a cluster": 1.0}, "spread_in_decades": 2.2}, {"celsius": 800, "log10_per_second": {"r²SCAN+rVV10": 4.3, "CCSD(T) on a cluster": 3.4, "HSE06-D3(BJ)": 4.3, "rev-vdW-DF2": 4.9, "RPBE": 4.8, "ωB97M-V on a cluster": 3.2}, "spread_in_decades": 1.7}, {"celsius": 1000, "log10_per_second": {"r²SCAN+rVV10": 5.6, "CCSD(T) on a cluster": 4.9, "HSE06-D3(BJ)": 5.6, "rev-vdW-DF2": 6.2, "RPBE": 6.1, "ωB97M-V on a cluster": 4.7}, "spread_in_decades": 1.5}]}]}, "notes": ["HSE06-D3(BJ)'s values, and those on a cluster that build on them, are less sure, since the program warned of the surface before the step and the saddle (dispersion reference change)."], "states": {"about": "All of these are r²SCAN+rVV10's, unless a key names another method. An atom's number is its place in the cell, and a bonded neighbour is any atom within about 1.3 times the sum of the covalent radii, which at a saddle can be a mere contact. Energies count from the surface before the step, with any arriving gas far away. An imaginary wavenumber is from DFT's curvature along a direction that the optimiser's model gave, so its size is a lower limit. Stiff vibrations are the harmonic ones above 1300 cm⁻¹, of the atoms around the reacting bonds alone. Bader's charges are left out where their basins were doubtful, and on a slab with covalent bonds between like atoms, where their signs can mislead. Löwdin's are on another scale, and are too positive by the electrons that their orbitals miss, as their mean shows. A slab's gap and edges are those of the whole thin slab at its k-points, surface states and underside included, so they aren't the material's own. Those points omit Γ, so they can overstate even the slab's gap, and serve only to compare states. Where a molecule has no bound empty level, its LUMO is a state of its box. The dipole is the whole cell's, and is positive where its positive end is on top.", "in_order": [{"state": "the surface before the step", "is": "a minimum", "bonded_neighbours_Å": {"Si11": "Si12 2.30, Si23 2.38, Si27 2.38", "Si12": "Si11 2.30, Si28 2.33, Si24 2.33"}, "loewdin_charges_e": {"Si11": -0.14, "Si12": 0.22, "mean of all atoms": 0.04}, "gap_eV": {"r²SCAN+rVV10": 1.17, "HSE06-D3(BJ)": 1.56}, "band_edges_from_the_vacuum_eV": {"r²SCAN+rVV10": {"highest_filled": -5.15, "lowest_empty": -3.97}, "HSE06-D3(BJ)": {"highest_filled": -5.33, "lowest_empty": -3.77}}, "dipole_e_Å": 0.14}, {"state": "the arriving gas", "is": "a molecule of NH₃", "lengths_Å": {"N159–H160": 1.01}, "stiff_vibrations_per_cm": [1670, 1671, 3473, 3592, 3595], "bonded_neighbours_Å": {"N159": "H160 1.01, H161 1.01, H162 1.01", "H160": "N159 1.01"}, "loewdin_charges_e": {"N159": -0.82, "H160": 0.33, "mean of all atoms": 0.04}, "homo_lumo_gap_eV": {"r²SCAN+rVV10": 6.23, "HSE06-D3(BJ)": 6.76}}, {"state": "the adsorbed complex", "is": "a minimum off the path, the lowest that was found with the gas whole, which may lie at another site", "energy_eV": -1.41, "lengths_Å": {"N159–H160": 1.02, "N159–Si11": 1.97, "H160–Si11": 2.5}, "stiff_vibrations_per_cm": [1306, 1629, 1630, 3399, 3508, 3511], "bonded_neighbours_Å": {"Si11": "N159 1.97, Si23 2.35, Si27 2.35, Si12 2.38", "N159": "H162 1.02, H160 1.02, H161 1.02, Si11 1.97", "H160": "N159 1.02"}, "loewdin_charges_e": {"Si11": 0.34, "N159": -0.62, "H160": 0.37, "mean of all atoms": 0.04}, "gap_eV": {"r²SCAN+rVV10": 1.56, "HSE06-D3(BJ)": 1.96}, "dipole_e_Å": 0.73}, {"state": "the path's start", "is": "a minimum", "energy_eV": -1.38, "lengths_Å": {"N159–Si11": 1.98, "H160–Si12": 3.1, "N159–H160": 1.02}}, {"state": "the saddle", "is": "a saddle", "energy_eV": -0.62, "lengths_Å": {"N159–Si11": 1.85, "H160–Si12": 1.83, "N159–H160": 1.41}, "angles_deg": {"H160–N159–Si11": 83, "N159–H160–Si12": 129}, "imaginary_wavenumber_per_cm": 1387, "stiff_vibrations_per_cm": [1547, 3457, 3559], "bonded_neighbours_Å": {"Si11": "N159 1.85, Si27 2.34, Si23 2.34, Si12 2.38", "Si12": "H160 1.83, Si24 2.36, Si28 2.36, Si11 2.38", "N159": "H162 1.02, H161 1.02, Si11 1.85", "H160": "Si12 1.83"}, "loewdin_charges_e": {"Si11": 0.42, "Si12": -0.17, "N159": -0.73, "H160": 0.17, "mean of all atoms": 0.04}, "gap_eV": {"r²SCAN+rVV10": 1.85, "HSE06-D3(BJ)": 2.29}, "dipole_e_Å": 0.53}, {"state": "the path's end", "is": "a minimum", "energy_eV": -2.45, "lengths_Å": {"N159–Si11": 1.73, "H160–Si12": 1.5, "N159–H160": 3.78}, "stiff_vibrations_per_cm": [1570, 2145, 3541, 3633], "bonded_neighbours_Å": {"Si11": "N159 1.73, Si23 2.35, Si27 2.35, Si12 2.44", "Si12": "H160 1.50, Si28 2.35, Si24 2.35, Si11 2.44", "N159": "H161 1.01, H162 1.01, Si11 1.73", "H160": "Si12 1.50"}, "loewdin_charges_e": {"Si11": 0.53, "Si12": 0.1, "N159": -0.85, "H160": -0.05, "mean of all atoms": 0.04}, "gap_eV": {"r²SCAN+rVV10": 1.95, "HSE06-D3(BJ)": 2.4}, "dipole_e_Å": 0.41}]}, "structures": {"about": "Positions in Å of the reacting groups and the atoms that hold them, with the vacuum along +z. The slab is periodic in its plane, so two bonded atoms may be printed a cell apart. The minima and saddles are r²SCAN+rVV10's.", "the path's start": "Si11 8.62 7.69 14.79; Si12 10.95 7.69 15.27; Si23 7.81 5.75 13.73; Si24 11.41 5.85 13.81; Si27 7.81 9.62 13.73; Si28 11.41 9.52 13.81; N159 7.82 7.69 16.60; H160 8.59 7.68 17.27; H161 7.24 6.86 16.77; H162 7.25 8.51 16.77", "the saddle": "Si11 8.51 7.69 14.83; Si12 10.88 7.69 15.09; Si23 7.78 5.74 13.76; Si24 11.43 5.79 13.80; Si27 7.78 9.64 13.76; Si28 11.43 9.58 13.80; N159 8.41 7.69 16.67; H160 9.81 7.69 16.58; H161 8.02 6.87 17.13; H162 8.04 8.52 17.12", "the path's end": "Si11 8.36 7.69 15.00; Si12 10.79 7.69 14.99; Si23 7.79 5.77 13.76; Si24 11.43 5.77 13.77; Si27 7.79 9.60 13.76; Si28 11.43 9.60 13.77; N159 7.55 7.68 16.53; H160 11.33 7.69 16.38; H161 7.56 6.85 17.10; H162 7.58 8.51 17.12"}, "run_times": ["relaxations with the learned potential PET-MAD and D3(BJ) (158 atoms): 36 s on 8 vCPUs (Intel Xeon).", "search for the step's paths with the learned potential PET-MAD and D3(BJ) (162 atoms): 2,248 s on 16 vCPUs (Intel Xeon).", "r²SCAN+rVV10 relaxation in our DFT code, with the learned potential PET-MAD choosing the steps, 3 runs (158 to 162 atoms): 59 to 93 s each on 16 vCPUs (AMD EPYC).", "r²SCAN+rVV10 single point in our DFT code, with a search for lower electronic states, 6 runs (158 to 162 atoms): 126 to 314 s each on 16 vCPUs (AMD EPYC, Intel Xeon).", "r²SCAN+rVV10 relaxation of a molecule in our DFT code, with the learned potential PET-MAD choosing the steps (4 atoms): 12 s on 8 vCPUs (AMD EPYC).", "r²SCAN+rVV10 single point of a molecule in our DFT code, with a search for lower electronic states (4 atoms): 13 s on 8 vCPUs (AMD EPYC).", "r²SCAN+rVV10 search for saddles and their ends in our DFT code, with the learned potential PET-MAD choosing the steps (162 atoms): 638 s on 16 vCPUs (AMD EPYC).", "rev-vdW-DF2 single point of a molecule in our DFT code, with a search for lower electronic states (4 atoms): 10 s on 8 vCPUs (AMD EPYC).", "RPBE single point of a molecule in our DFT code, with a search for lower electronic states (4 atoms): 6 s on 8 vCPUs (AMD EPYC).", "HSE06-D3(BJ) single point of a molecule in our DFT code, with a search for lower electronic states (4 atoms): 11 s on 8 vCPUs (AMD EPYC).", "rev-vdW-DF2 single point in our DFT code, with a search for lower electronic states (158 atoms): 59 s on 16 vCPUs (AMD EPYC).", "RPBE single point in our DFT code, with a search for lower electronic states (158 atoms): 40 s on 16 vCPUs (AMD EPYC).", "HSE06-D3(BJ) single point in our DFT code, with a search for lower electronic states (158 atoms): 22 s on one H200.", "rev-vdW-DF2 single points on 3 structures in our DFT code, with a search for lower electronic states (162 atoms): 294 s on 16 vCPUs (Intel Xeon).", "RPBE single points on 3 structures in our DFT code, with a search for lower electronic states (162 atoms): 208 s on 16 vCPUs (AMD EPYC).", "HSE06-D3(BJ) single points on 3 structures in our DFT code, with a search for lower electronic states (162 atoms): 63 s on one H200.", "r²SCAN+rVV10 force constants by finite differences in our DFT code, 4 runs (158 to 162 atoms): 404 to 1,439 s each on 16 vCPUs (AMD EPYC, Intel Xeon).", "r²SCAN+rVV10 force constants by finite differences in our DFT code (4 atoms): 40 s on 8 vCPUs (AMD EPYC).", "single points of a molecule or a capped cluster in HSE06-D3(BJ), ωB97M-V, r²SCAN+rVV10, in a triple-zeta basis, in our DFT code, 5 runs (4 to 25 atoms): 6 to 54 s each on 8 vCPUs (AMD EPYC).", "CCSD(T) of a molecule or a capped cluster in a triple-zeta basis, with MP2 in a quadruple-zeta one, in our DFT code, 4 runs (21 to 25 atoms): 63 to 278 s each on 32 vCPUs (AMD EPYC, Intel Xeon).", "CCSD(T) of a molecule or a capped cluster in a triple-zeta basis, with MP2 in a quadruple-zeta one, in our DFT code (4 atoms): 5 s on 8 vCPUs (AMD EPYC)."]}